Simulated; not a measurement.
{"material": "A monolayer of SnSe, of SnS's type, at −2% strain along y (with x held)", "series": ["A monolayer of SnSe: the strain along y (with x held) changes"], "method": "Plane-wave PAW DFT in VASP, with static nuclei and a dipole correction, for a free-standing layer. It's relaxed in r²SCAN+rVV10 at 500 eV and 10×10 k-points, and everything is relaxed again in each of r²SCAN, PBEsol and LDA. The strain is from each method's own relaxed lattice (positive is tensile), and is held. No larger cell was tried, so an antipolar or other form could lie lower. HSE06 gives single points on the r²SCAN+rVV10 structures, at 350 eV and 8×8 k-points. Levels are generalised Kohn–Sham ones, on the mesh and the lines of symmetry, or for HSE06 on its mesh and at the main method's edges and valleys. Spin–orbit coupling is left out unless it's named, and starts with spin were tried in r²SCAN+rVV10. The layer's type of structure is assumed, and it may never have been made in that form. The polar form is tested by shaking it and relaxing it again without symmetry, in one cell. A reversal is the same in every cell, on the polar form's lattice. Its path is a climbing-image elastic band without symmetry, by way of the lowest of several forms that lie midway between the polarities. Any other of those that lies under that band's top gets a band too, and the lowest top, to within 1%, is the barrier. It's tested for a lower way beside it, by its curvatures or, if it's a midway form, by a shake. HSE06's barrier is only the highest of its energies at the summits and wells of r²SCAN+rVV10's path, and not its own saddle's. Real layers switch by nuclei and moving walls, so the barrier gives no coercive field or Curie temperature. The FFT grids are set by hand, so that compared runs share them, and VASP warns wherever one is under its accurate size.", "definitions": "The layer has two puckered planes, in a rectangular cell of 4 atoms. Its polar shift is the metals' along x (armchair), against the chalcogens that they face across the layer. The polarisation is the dipole per area, from Berry phases on the straight way from no shift, and the effective charge is a metal's share of that dipole over the shift. The barrier is the top of the path over the polar form, with that form's lattice held.", "known_errors": ["Against measurements, r²SCAN+rVV10's mean absolute error, as a share of their mean, is 0.4% for lattice constants (16 values; 8% in changes between like cases, with 15 of 16 the right way; mark met); 21% for polar displacements in the types of NbOI₂ and CuInP₂S₆ (8 values, mostly too low; 33% in changes between like cases, with 5 of 5 the right way; mark missed); 5% for the metals' pairing in NbOI₂'s type (3 values, mostly too high; 16% in changes between like cases, with 3 of 3 the right way; mark met); and it's right on whether one cell is polar, antipolar or centred for 17 of 17 compounds (mark met). The marks are our own, and were set beforehand. Nearly all those measurements are of bulk crystals, and some at room temperature. They don't include the lattices of SnS, SnSe, GeS or GeSe, on which the methods differ far more.", "Polarisations and barriers weren't checked against measurements. In an early sample of these monolayers, r²SCAN+rVV10's barriers differ from the RPA's by 4.6% (4 cases, mostly above, and 8% at worst). A barrier depends steeply on the lattice. Repeats with other shakes and four times the search found no lower form, and moved the relaxed barriers by up to 0.2 meV a cell in SnS, GeSe and In₂Se₃, and 2.5 meV (0.9%) in CuInP₂S₆.", "In an early sample, Quantum ESPRESSO differs from VASP by 0.1% (2 cases, mostly below, and 0.8% at worst) in the polarisation, and 3.0% (2 cases, and 47% at worst) in the barrier. Each such percentage is the sum of the differences' sizes over the sum of the values'. A later case can differ by more than the sample's worst.", "Band edges and gaps weren't checked against measurements. These methods' gaps, HSE06's included, are usually under a free layer's quasiparticle gap."], "verdict": {"r²SCAN+rVV10": "The polar form is a local minimum.", "r²SCAN": "The polar form is a local minimum.", "PBEsol": "It has no polar well of 0.1 meV a cell or more.", "LDA": "It has no polar well of 0.1 meV a cell or more.", "methods_agree_on_whether_it_has_a_stable_polar_form": "no"}, "form_relaxed_from_a_polar_start": {"r²SCAN+rVV10": {"lattice_A": [4.481, 4.092], "thickness_A": 2.97, "polar_shift_A": 0.35}, "r²SCAN": {"lattice_A": [4.609, 4.075], "thickness_A": 2.96, "polar_shift_A": 0.428}, "PBEsol": {"lattice_A": [4.236, 4.152], "thickness_A": 2.72, "polar_shift_A": 0.001}, "LDA": {"lattice_A": [4.197, 4.114], "thickness_A": 2.73, "polar_shift_A": -0.002}, "r²SCAN+rVV10_bonds_A": ["Sn: 1 Se at 2.70, 2 Se at 2.80, 2 Se at 3.31"], "tension_along_x_and_y_N_per_m": {"r²SCAN+rVV10": [-0.42, -0.86], "r²SCAN": [-0.39, -0.82], "PBEsol": [-0.68, -1.11], "LDA": [-0.73, -1.18]}, "polarisation_pC_per_m": {"r²SCAN+rVV10": 313.0, "r²SCAN": 358.0, "HSE06": 310.0}, "effective_charge_e": {"r²SCAN+rVV10": 5.1, "r²SCAN": 4.9, "HSE06": 5.1}, "gap_eV": {"r²SCAN+rVV10": 1.205, "r²SCAN": 1.301, "PBEsol": 0.434, "PBEsol with spin–orbit coupling": 0.398, "LDA": 0.413, "HSE06": 1.43}, "valence_and_conduction_edges_against_the_vacuum_above_eV": {"r²SCAN+rVV10": [-4.525, -3.319], "r²SCAN": [-4.619, -3.318], "PBEsol": [-3.978, -3.544], "PBEsol with spin–orbit coupling": [-3.976, -3.578], "LDA": [-4.11, -3.696], "HSE06": [-4.621, -3.191]}, "their_places": {"r²SCAN+rVV10": ["0.78 of the way from Γ to X", "0.80 of the way from Γ to Y"], "PBEsol with spin–orbit coupling": ["0.84 of the way from Γ to X", "0.84 of the way from Γ to Y"], "HSE06": ["0.78 of the way from Γ to X", "0.80 of the way from Γ to Y"]}}, "other_forms'_energies_on_that_lattice_meV_per_cell": {"with no polar shift": {"r²SCAN+rVV10": 72.58, "r²SCAN": 146.02, "PBEsol": 0.0, "LDA": 0.0, "HSE06": 64.75}, "with the shift turned along y": {"r²SCAN+rVV10": 72.17, "r²SCAN": 143.9}, "with the cell's two metals shifted opposite ways": {"r²SCAN+rVV10": 60.84, "r²SCAN": 87.08, "PBEsol": "relaxes to no shift", "LDA": "relaxes to no shift"}, "relaxed from a start with the two planes slid opposite ways, and the metals close together between the chalcogens": {"r²SCAN+rVV10": 202.82, "r²SCAN": 166.63, "PBEsol": 288.66, "LDA": 302.04}}, "reversal_with_the_lattice_held": {"barrier_meV_per_cell": {"r²SCAN+rVV10": 63.84, "r²SCAN": 113.73, "HSE06": 57.1}, "methods_agree_that_the_top_is_above_the_polar_form": "yes", "route": {"r²SCAN+rVV10": "By the form with the cell's two metals shifted opposite ways, with a top on each side of that.", "r²SCAN": "By the form with the cell's two metals shifted opposite ways, with a top on each side of that."}, "r²SCAN+rVV10_path": {"note": "The second half is the first one's image.", "distance_over_all_atoms_A": [0.0, 0.1, 0.19, 0.29, 0.39, 0.53], "energy_meV_per_cell": [0.0, 9.8, 31.8, 55.8, 63.8, 60.8], "polar_shift_A": [0.35, 0.29, 0.23, 0.15, 0.06, 0.0], "bonds_at_the_top_A": ["Sn: 1 Se at 2.68, 1 Se at 2.95, 1 Se at 2.97, 1 Se at 3.12, 1 Se at 3.13", "Sn: 1 Se at 2.69, 1 Se at 2.86, 1 Se at 2.88, 1 Se at 3.21, 1 Se at 3.23"], "largest_force_left_at_the_top_eV_per_A": 0.012}}, "r²SCAN+rVV10_structure_relaxed_from_a_polar_start": {"cell_A": [[4.4813, 0.0, 0.0], [0.0, 4.0923, 0.0], [0.0, 0.0, 17.0]], "fractional_positions": {"Sn": "0.0845 0.0000 0.5873; 0.5845 0.5000 0.4127", "Se": "0.5063 0.5000 0.5701; 0.0063 0.0000 0.4299"}}, "run_times": ["r²SCAN+rVV10 relaxation in VASP, 9 runs (4 atoms): 281 to 714 s each on 16 vCPUs (AMD EPYC, Intel Xeon).", "r²SCAN+rVV10 single point and bands in VASP (4 atoms): 109 s on 32 vCPUs (AMD EPYC).", "r²SCAN+rVV10 elastic band in VASP (4 atoms): 1,092 s on 32 vCPUs (AMD EPYC).", "r²SCAN+rVV10 Berry phases in VASP (4 atoms): 420 s on 32 vCPUs (Intel Xeon).", "r²SCAN relaxation in VASP, 8 runs (4 atoms): 247 to 513 s each on 16 vCPUs (AMD EPYC, Intel Xeon).", "r²SCAN single point and bands in VASP (4 atoms): 123 s on 32 vCPUs (AMD EPYC).", "r²SCAN elastic band in VASP (4 atoms): 1,481 s on 32 vCPUs (AMD EPYC).", "r²SCAN Berry phases in VASP (4 atoms): 278 s on 32 vCPUs (Intel Xeon).", "PBEsol relaxation in VASP, 5 runs (4 atoms): 39 to 405 s each on 8 vCPUs (AMD EPYC, Intel Xeon).", "PBEsol single point and bands in VASP (4 atoms): 75 s on 16 vCPUs (AMD EPYC).", "PBEsol single point and bands with spin–orbit coupling in VASP (4 atoms): 201 s on 32 vCPUs (AMD EPYC).", "PBEsol relaxation in VASP (4 atoms): 310 s on 16 vCPUs (AMD EPYC).", "LDA relaxation in VASP, 5 runs (4 atoms): 46 to 370 s each on 8 vCPUs (AMD EPYC, Intel Xeon).", "LDA single point and bands in VASP (4 atoms): 61 s on 16 vCPUs (AMD EPYC).", "LDA relaxation in VASP (4 atoms): 198 s on 16 vCPUs (AMD EPYC).", "HSE06 single point in VASP, 4 runs (4 atoms): 750 to 1,230 s each on 32 vCPUs (AMD EPYC).", "r²SCAN+rVV10 single points with spin in VASP, 2 runs (4 atoms): 437 to 520 s each on 16 vCPUs (AMD EPYC).", "HSE06 Berry phases in VASP (4 atoms): 1,422 s on 16 vCPUs (AMD EPYC)."]}